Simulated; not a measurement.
{"formula": "Ca4PtO6", "space_group": "R-3c", "property": "electric field gradients and quadrupole couplings", "method": {"name": "r²SCAN", "program": "dft", "known_error": "In our tests on 74 crystals, 83 quadrupole couplings of various elements lay typically 10% from the measured ones, and within 25% four times in five, though small ones can be far off."}, "notes": ["The gradients are for atoms at rest. Vzz is the tensor's principal value of largest size. A coupling is the size of eQVzz/h, for the isotope's tabulated quadrupole moment Q (Stone, IAEA, INDC(NDS)-0833, 2021). A site's number counts its element's sites in the structure's order.", "Spin–orbit coupling is left out, which can move the gradients at and beside Pt. In our tests it moved some heavy elements' by next to nothing, and Bi's in Bi₂Se₃ by over half.", "The remaining notes are on the crystal's structure and ground state.", "In our tests on compounds of Rh, Ir, Pd, Pt or Au with oxygen or a halogen, the gap in r²SCAN was typically 30 to 50% narrower than HSE06's, which may itself be too wide."], "structure": {"cell": {"a": 9.317, "c": 11.209}, "sites": [["Ca", "6a", 0, 0, 0.25], ["Ca", "18e", 0.3635, 0, 0.25], ["Pt", "6b", 0, 0, 0], ["O", "36f", 0.0334, 0.1923, 0.3951]], "relaxed_in": "r²SCAN", "starting_structure": "a measured one from the Crystallography Open Database"}, "values": {"sites": {"Ca1": {"Vzz_1e21_V_per_m2": -5.0, "asymmetry": 0.0, "isotope": "43Ca", "quadrupole_coupling_size_MHz": 4.93, "highest_NQR_line_MHz": 1.06}, "Ca2": {"Vzz_1e21_V_per_m2": -2.17, "asymmetry": 0.32, "isotope": "43Ca", "quadrupole_coupling_size_MHz": 2.14, "highest_NQR_line_MHz": 0.454}, "Pt": {"Vzz_1e21_V_per_m2": null}, "O": {"Vzz_1e21_V_per_m2": 11.8, "asymmetry": 0.16, "Vzz_axis": "towards a neighbouring Pt", "isotope": "17O", "quadrupole_coupling_size_MHz": 7.28, "highest_NQR_line_MHz": 2.17}}}, "ground_state": {"method": "r²SCAN", "program": "dft", "energy_above_hull_meV_per_atom": 5, "magnetic_order": "none"}, "notes_on_the_results": {"notes": ["In 10²¹ V/m², Vzz comes out as +3.02 (asymmetry 0.00) at Pt. That isn't given as a value, since it's what is left of large parts that cancel, on which our codes have disagreed.", "By Löwdin's projections, O's p orbital along the axis of Vzz holds 1.48 electrons, and the two across it 1.76 each on average. These counts move charge from anions to cations, so they compare only between sites with like neighbours, and to about 0.03 electron. In our tests such counts followed large changes of a gradient, but not always those of about 10%."]}, "run_times": {"this_property": ["r²SCAN single point with electric field gradients (22 atoms, 128 k-points): 16 s on 4 vCPUs (AMD EPYC).", "r²SCAN single point (22 atoms, 128 k-points): 32 s on 4 vCPUs (AMD EPYC).", "Together these used 3.2 vCPU-minutes."]}}